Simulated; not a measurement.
{"material": "amorphous SiO₂/largely crystalline HfO₂ with an oxide layer of Ho, at 3.6×10¹⁴ cations/cm²", "family": "thinner and thicker dipole layers between amorphous silica and largely crystalline hafnia", "design": {"dopant": "Ho", "codopant": null, "share": 50, "cations": 4}, "added_cations_1e14_per_cm2": {"Ho": 3.63}, "method": "Learned potentials made this structure. NEP89 quenched the two films, and PET-MAD relaxed them, and then, with every mass set to 25 u, melted the middle of the stack at 5000 K, held it at 3200 K for 4.5 ps, cooled it to 1400 K in 9 ps and then to 100 K, and relaxed it. r²SCAN in our DFT code at 500 eV (PAW, Γ point, dipole correction) then relaxed it for up to 12 steps, towards 0.12 eV/Å. Atoms tagged 0 stayed where the potentials put them, and those tagged 2 moved as one body. The undoped stacks' and crystalline oxides' values were calculated beforehand in our DFT code, with the same PAW files. A threshold shift is the vacuum step of a blank, which is the same stack with a layer of HfO₂, less this stack's. The learned potential is poor for open 4f shells, so it melted Y in place of Ho, and only the DFT relaxation tells the two apart. There Ho is trivalent, with its 4f electrons held in the core, so their levels are left out of the gap. The blank's layer has as many cations as this one. What HSE06 adds to the blank is taken from a blank with eight. No cell was tested for whether bonds still join the silica to the hafnia.", "check_against_measurements": "At this dose the method failed its check. With La, Al and Y, mean shifts from the blank were 0.165 V off, where predicting no shift gives 0.166, though the three came out in the measured order. From the stack with no layer, which wasn't the check's zero, they were 0.05 V off. The measured values were interpolated or scaled from other doses, and the other elements and quantities are unchecked at this one. No measured shift was compared for Ho.", "limits": "There is no silicon channel, gate metal or fixed charge, and the layer was put at the interface by hand. The potentials have no explicit long-range electrostatics. PET-MAD's energies favour large dipoles more than r²SCAN's do, so it probably exaggerates differences between layers. The slab's free faces can set its gap. The melt's height is fixed by an assumed volume for each oxide, which the added thickness mostly repeats.", "note": "This is one small glass. Its step scatters from glass to glass by 0.6 to 1.2 V, depending on the layer, so only the mean of many is a prediction. A state's shares are as our DFT code divides it among the atoms, and another division would give other shares.", "caution": "Some of these results are doubtful; see the notes after them.", "zero_of_the_shifts": "The blank only adds HfO₂ to HfO₂, which should shift nothing, yet its vacuum step lies 0.21 ± 0.05 V from that of the stack with no layer, for an unknown cause. So the zero of these shifts is unsure by about that much, and those from the blank were mostly more negative than the measured ones. This layer's mean shift is negative from the blank and positive from the stack with no layer, so the calculation doesn't show which way it moves a threshold.", "threshold_shift_of_all_cells_V": {"mean": -0.063, "standard_error": 0.062, "cells": 128, "mean_from_the_stack_with_no_layer": 0.15}, "r2SCAN": {"vacuum_step_hafnia_less_silica_eV": -1.584, "slab_gap_eV": 4.463, "highest_filled_state_shares": {"Si": 0.0, "O": 0.95, "Hf": 0.05, "Ho": 0.0}, "lowest_empty_state_shares": {"Si": 0.0, "O": 0.4, "Hf": 0.6, "Ho": 0.0}, "threshold_shift_V": 0.422, "largest_force_left_eV_per_angstrom": 0.156, "dopants": {"Ho": {"effective_coordination_number": 4.73, "oxygen_bond_angstrom": 2.229, "share_of_its_oxygens_on_Si": 0.69, "share_of_its_oxygens_on_Hf": 0.62}}, "Si_O_Si_bridges": 41, "oxygens_on_one_Si": 15, "O_O_bonds": 0}, "structure_from_the_learned_potentials": {"cell_angstrom": [10.5, 10.5, 28.0], "elements": "Si Si O O Si O O Si O Si Si Si O O O O Si Si O O O O Si O O O O O Si O Si O O O O O Si O Si O Si O O O O O O O O O Si O Si Si Si Si O Si O O O O O Si Si O O O O O O Si O Hf O Hf O O O O O O O O O Hf O Hf Hf O O O O O O Hf Hf O Hf Hf O O O O O O Hf Hf O Hf Hf Hf O O Hf O Hf O O Hf O Hf O O Hf Hf O Hf O O O O O O Hf O O O O Hf O Hf O O Ho O O Ho O O O O Ho Ho", "tags": "0110000100011010001011010101101001010110101110000001011100011110110101012221211111212112122112121111211222211121222122222222121122211122112211111111111111", "positions_angstrom": [[4.136, 7.156, 6.332], [7.287, 7.575, 13.298], [7.779, 2.732, 11.085], [8.192, 3.64, 8.651], [0.783, 10.255, 5.984], [3.46, 0.611, 9.017], [5.888, 6.121, 8.551], [2.169, 8.025, 15.266], [10.328, 5.417, 7.929], [1.398, 2.364, 6.478], [1.23, 7.497, 5.904], [4.014, 6.37, 11.615], [9.462, 7.394, 9.502], [1.045, 3.868, 6.054], [2.687, 2.709, 10.222], [9.166, 0.664, 8.85], [3.33, 0.616, 7.409], [4.938, 7.411, 8.948], [4.646, 5.94, 13.015], [4.761, 0.127, 6.87], [4.58, 4.398, 14.938], [4.256, 2.087, 17.005], [5.347, 4.935, 7.529], [3.331, 0.423, 11.626], [4.253, 4.158, 8.438], [6.129, 8.664, 13.256], [7.31, 9.97, 7.086], [1.229, 6.238, 9.892], [9.023, 6.726, 10.941], [4.71, 5.647, 6.213], [8.752, 3.619, 10.154], [0.608, 2.029, 7.859], [0.932, 1.259, 5.349], [1.076, 0.65, 10.112], [3.703, 7.352, 7.891], [3.683, 4.978, 10.846], [5.804, 9.42, 7.154], [6.116, 1.449, 12.7], [5.792, 4.954, 13.926], [8.168, 1.87, 6.704], [0.001, 1.512, 9.271], [9.794, 10.191, 6.581], [6.914, 6.153, 14.038], [6.182, 3.983, 12.668], [2.589, 7.129, 11.876], [0.265, 6.257, 5.46], [1.03, 7.616, 7.533], [5.348, 8.243, 6.086], [2.071, 10.156, 7.003], [5.714, 8.797, 8.658], [7.937, 3.423, 7.077], [10.148, 2.82, 10.157], [8.584, 0.428, 7.328], [2.654, 1.057, 10.348], [3.958, 3.666, 9.956], [1.272, 6.254, 11.517], [6.418, 3.913, 6.9], [10.377, 4.962, 6.367], [2.784, 7.264, 5.476], [4.737, 7.358, 10.551], [10.33, 6.993, 11.962], [8.903, 5.118, 10.752], [6.83, 3.852, 15.123], [0.256, 6.779, 8.698], [6.295, 2.72, 11.696], [8.672, 7.934, 14.106], [2.973, 2.084, 6.78], [7.747, 7.291, 11.71], [0.846, 8.879, 5.133], [1.192, 4.996, 12.521], [8.918, 4.305, 6.122], [0.579, 0.158, 17.952], [3.504, 0.392, 22.803], [10.123, 7.39, 21.339], [5.99, 2.141, 21.039], [8.406, 5.695, 18.749], [5.987, 5.64, 21.046], [4.636, 7.452, 19.217], [9.684, 5.801, 17.114], [7.353, 0.379, 18.921], [1.689, 2.623, 17.917], [2.062, 7.482, 19.194], [0.738, 9.138, 21.047], [1.741, 5.375, 17.771], [0.736, 5.641, 21.052], [0.308, 3.871, 17.199], [2.512, 7.984, 16.874], [2.21, 2.141, 22.431], [3.303, 2.037, 18.807], [8.752, 3.889, 22.808], [8.713, 2.146, 20.843], [5.421, 0.558, 15.133], [4.81, 5.536, 17.278], [3.466, 2.148, 20.847], [6.864, 1.951, 16.872], [10.123, 3.89, 21.336], [8.343, 2.256, 18.57], [0.486, 8.04, 15.455], [6.922, 1.826, 14.643], [5.948, 0.221, 17.32], [5.988, 9.139, 21.044], [2.201, 6.576, 14.56], [9.731, 3.933, 19.149], [3.464, 9.138, 20.85], [3.501, 3.89, 22.805], [8.71, 5.639, 20.851], [2.209, 5.639, 22.436], [3.411, 8.975, 18.698], [2.858, 1.989, 14.397], [8.371, 9.063, 18.728], [2.209, 9.139, 22.434], [0.729, 7.174, 17.735], [8.752, 0.393, 22.798], [8.75, 7.39, 22.809], [7.458, 9.139, 22.432], [7.529, 9.482, 16.829], [10.126, 0.391, 21.33], [6.311, 3.889, 22.857], [3.461, 5.639, 20.849], [7.46, 2.141, 22.428], [3.501, 7.389, 22.804], [4.876, 0.391, 21.333], [6.313, 0.392, 22.857], [1.061, 3.889, 22.863], [3.51, 5.779, 18.713], [7.458, 5.639, 22.434], [7.193, 4.096, 18.269], [5.596, 3.825, 16.817], [1.063, 0.391, 22.857], [1.06, 7.392, 22.867], [6.31, 7.391, 22.86], [1.013, 0.443, 16.39], [4.637, 0.367, 19.183], [2.836, 9.387, 14.606], [4.872, 3.89, 21.332], [8.712, 9.136, 20.849], [4.277, 3.82, 19.15], [0.659, 4.326, 15.259], [0.738, 2.142, 21.044], [4.873, 7.388, 21.333], [10.218, 9.218, 17.649], [2.979, 0.699, 15.776], [9.983, 0.705, 19.054], [9.475, 2.402, 17.019], [10.389, 6.2, 14.301], [5.254, 2.835, 10.48], [7.382, 7.38, 18.658], [9.25, 9.598, 15.413], [8.523, 0.845, 14.493], [4.168, 9.826, 16.987], [2.014, 0.073, 18.736], [9.854, 7.31, 19.251], [4.652, 10.183, 13.135], [2.544, 4.211, 14.129]]}, "structure_after_r2SCAN": {"cell_angstrom": [10.5, 10.5, 28.0], "elements": "Si Si O O Si O O Si O Si Si Si O O O O Si Si O O O O Si O O O O O Si O Si O O O O O Si O Si O Si O O O O O O O O O Si O Si Si Si Si O Si O O O O O Si Si O O O O O O Si O Hf O Hf O O O O O O O O O Hf O Hf Hf O O O O O O Hf Hf O Hf Hf O O O O O O Hf Hf O Hf Hf Hf O O Hf O Hf O O Hf O Hf O O Hf Hf O Hf O O O O O O Hf O O O O Hf O Hf O O Ho O O Ho O O O O Ho Ho", "tags": "0110000100011010001011010101101001010110101110000001011100011110110101012221211111212112122112121111211222211121222122222222121122211122112211111111111111", "positions_angstrom": [[4.136, 7.156, 6.332], [7.194, 7.87, 13.153], [7.75, 2.974, 11.173], [8.192, 3.64, 8.651], [0.783, 10.255, 5.984], [3.46, 0.611, 9.017], [5.888, 6.121, 8.551], [1.931, 8.55, 15.244], [10.328, 5.417, 7.929], [1.398, 2.364, 6.478], [1.23, 7.497, 5.904], [3.928, 6.461, 11.557], [9.451, 7.478, 9.414], [1.045, 3.868, 6.054], [2.692, 2.746, 10.178], [9.166, 0.664, 8.85], [3.33, 0.616, 7.409], [4.938, 7.411, 8.948], [4.617, 5.983, 12.903], [4.761, 0.127, 6.87], [4.382, 4.816, 14.972], [3.782, 2.709, 16.921], [5.347, 4.935, 7.529], [3.3, 0.514, 11.633], [4.253, 4.158, 8.438], [5.988, 8.901, 13.12], [7.31, 9.97, 7.086], [1.187, 6.292, 9.917], [8.983, 6.881, 10.867], [4.71, 5.647, 6.213], [8.747, 3.731, 10.156], [0.608, 2.029, 7.859], [0.932, 1.259, 5.349], [1.059, 0.71, 10.122], [3.703, 7.352, 7.891], [3.5, 5.115, 10.764], [5.804, 9.42, 7.154], [6.062, 1.56, 12.692], [5.725, 5.248, 14.029], [8.168, 1.87, 6.704], [-0.025, 1.553, 9.274], [9.794, 10.191, 6.581], [6.845, 6.454, 13.888], [6.213, 3.945, 13.051], [2.549, 7.282, 11.842], [0.265, 6.257, 5.46], [1.03, 7.616, 7.533], [5.348, 8.243, 6.086], [2.071, 10.156, 7.003], [5.714, 8.797, 8.658], [7.937, 3.423, 7.077], [10.106, 2.865, 10.162], [8.584, 0.428, 7.328], [2.64, 1.104, 10.328], [3.899, 3.777, 9.968], [1.207, 6.434, 11.528], [6.418, 3.913, 6.9], [10.377, 4.962, 6.367], [2.784, 7.264, 5.476], [4.729, 7.406, 10.535], [10.265, 7.214, 11.905], [8.898, 5.262, 10.695], [6.623, 4.468, 15.345], [0.256, 6.779, 8.698], [6.281, 2.878, 11.795], [8.515, 8.365, 13.997], [2.973, 2.084, 6.78], [7.709, 7.501, 11.602], [0.846, 8.879, 5.133], [1.076, 5.229, 12.565], [8.918, 4.305, 6.122], [0.226, 0.855, 17.854], [3.092, 1.074, 22.735], [9.712, 8.072, 21.271], [5.578, 2.823, 20.971], [8.014, 6.355, 18.68], [5.576, 6.322, 20.978], [4.25, 8.123, 19.159], [9.308, 6.459, 17.052], [6.995, 0.964, 18.881], [1.224, 3.287, 17.999], [1.65, 8.177, 19.148], [0.327, 9.82, 20.979], [1.335, 6.023, 17.773], [0.325, 6.323, 20.984], [-0.093, 4.522, 17.196], [2.264, 8.484, 16.851], [1.799, 2.823, 22.363], [2.889, 2.666, 18.739], [8.341, 4.571, 22.74], [8.302, 2.828, 20.775], [5.129, 1.108, 15.13], [4.397, 6.193, 17.189], [3.055, 2.83, 20.779], [6.436, 2.551, 16.927], [9.712, 4.572, 21.268], [7.947, 2.891, 18.531], [0.245, 8.593, 15.441], [6.638, 2.429, 14.684], [5.62, 0.771, 17.293], [5.577, 9.821, 20.976], [1.956, 7.119, 14.498], [9.328, 4.613, 19.105], [3.053, 9.82, 20.782], [3.09, 4.572, 22.737], [8.299, 6.321, 20.783], [1.798, 6.321, 22.368], [3.02, 9.633, 18.654], [2.6, 2.519, 14.269], [8.05, 9.691, 18.656], [1.798, 9.821, 22.366], [0.361, 7.827, 17.669], [8.341, 1.075, 22.73], [8.339, 8.072, 22.741], [7.047, 9.821, 22.364], [7.225, 10.07, 16.75], [9.715, 1.073, 21.262], [5.9, 4.571, 22.789], [3.05, 6.321, 20.781], [7.049, 2.823, 22.36], [3.09, 8.071, 22.736], [4.465, 1.073, 21.265], [5.902, 1.074, 22.789], [0.65, 4.571, 22.795], [3.122, 6.465, 18.632], [7.047, 6.321, 22.366], [6.8, 4.735, 18.305], [5.184, 4.433, 16.914], [0.652, 1.073, 22.789], [0.649, 8.074, 22.799], [5.899, 8.073, 22.792], [0.748, 1.128, 16.317], [4.259, 1.029, 19.125], [2.619, 9.88, 14.572], [4.461, 4.572, 21.264], [8.301, 9.818, 20.781], [3.909, 4.468, 19.039], [0.411, 4.906, 15.282], [0.327, 2.824, 20.976], [4.462, 8.07, 21.265], [9.887, 9.9, 17.525], [2.717, 1.244, 15.652], [9.611, 1.358, 18.969], [9.064, 3.065, 16.977], [10.236, 6.726, 14.27], [5.231, 3.144, 10.634], [6.998, 8.042, 18.608], [8.906, 10.094, 15.33], [8.231, 1.432, 14.596], [3.829, 10.42, 16.953], [1.638, 0.738, 18.678], [9.464, 8.001, 19.171], [4.598, 10.467, 13.19], [2.324, 4.66, 14.226]]}, "notes_on_the_results": {"known_limit": "Where our DFT code holds a lanthanide's 4f shell in the core, it uses pslibrary's PAW files with an added f projector. That projector was set by agreement with VASP, so a repeat in VASP isn't wholly independent. "}, "run_times": ["melt and quench of 2 cells with the learned potential PET-MAD, 64 runs (154 atoms): 1,901 to 5,498 s each on 4 vCPUs (AMD EPYC, Intel Xeon).", "r²SCAN relaxation in our DFT code, 128 runs (154 atoms): 103 to 530 s each on 16 vCPUs (AMD EPYC, Intel Xeon).", "HSE06 single point in our DFT code, 4 runs (154 atoms): 610 to 1,066 s each on 16 vCPUs (AMD EPYC, Intel Xeon)."]}